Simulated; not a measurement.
{"formula": "KPuO2(CO3)", "space_group": "P6_3/mmc", "property": "magnetic ground state among collinear orders", "method": {"name": "r²SCAN+U (U = 1 eV on Pu)", "program": "dft", "known_error": "Our tests don't give its error for the magnetic order of a compound of Np or Pu, and it can choose the wrong order, or give one to a crystal that really has none."}, "notes": ["The moments are spins alone, and a site's is that within a sphere whose radius is about 0.4 of its atom's shortest bond.", "A label such as O1 counts that element's sites, in the structure's order.", "The values with spin–orbit coupling rest on a further run, with no atom moved and the spins started along c. All the others leave it out.", "The moments on plutonium are the spins alone, without the orbital moment, which opposes the spin and is usually as large or larger. The real moments on plutonium, and their order, may be quite different, or they may vanish.", "With spin–orbit coupling a gap in r²SCAN+U is usually too narrow, so it needn't be nearer the real one than the gap without.", "The nearest spins form triangles, whose three spins can't all be opposed. So a non-collinear order, which this search leaves out, may be lower."], "caution": "Some of these results are doubtful; see the notes after them.", "structure": {"cell": {"a": 5.097, "c": 9.929}, "sites": [["K", "2a", 0, 0, 0], ["Pu", "2c", "1/3", "2/3", 0.25], ["C", "2d", "1/3", "2/3", 0.75], ["O", "4f", "1/3", "2/3", 0.069], ["O", "6h", 0.8121, 0.6242, 0.25]], "relaxed_in": "r²SCAN+U (U = 1 eV on Pu)", "starting_structure": "a measured one from the Crystallography Open Database"}, "values": {"magnetic_order": "antiferromagnetic", "kind_of_order_is_decided_in_this_method": true, "net_moment_μB_per_formula_unit": 0.0, "site_moments_μB": {"Pu": [2.43, -2.43], "O1": [0.13, -0.13]}, "with_spin_orbit": {"sizes_of_spin_moments_μB": {"Pu": 2.33}}, "without_it_on_the_same_k_points": {"sizes_of_spin_moments_μB": {"Pu": 2.43}}, "list_of_orders": [{"order": "the ground state's order (spins opposed in 2/3 of the Pu–Pu pairs at 5.10 Å and 2/3 at 5.77 Å)", "energy_meV_per_magnetic_atom": -1.0}, {"order": "spins opposed in 2/3 of the Pu–Pu pairs at 5.10 Å and half at 5.77 Å", "energy_meV_per_magnetic_atom": -0.9}, {"order": "spins opposed in 2/3 of the Pu–Pu pairs at 5.10 Å and 1/3 at 5.77 Å", "energy_meV_per_magnetic_atom": -0.8}, {"order": "spins opposed in none of the Pu–Pu pairs at 5.10 Å and all at 5.77 Å", "energy_meV_per_magnetic_atom": -0.4}, {"order": "parallel spins", "energy_meV_per_magnetic_atom": 0}]}, "ground_state": {"method": "r²SCAN+U", "program": "dft", "energy_above_hull_meV_per_atom": 0}, "notes_on_the_results": {"notes": ["By their coarse meshes of k-points, the list's energies can be several meV off.", "Spins are opposed in 2/3 of the Pu–Pu pairs at 5.10 Å and in 2/3 at 5.77 Å. The spins form alternating (110) layers, 2.5 Å apart.", "This is the lowest state found from seven collinear starts. The list's distances and energies, per Pu, are from rougher runs with fewer k-points, on the structure relaxed from parallel spins. With the full k-points, and relaxed only where that promised a gain, this state lies 1.0 meV per Pu below parallel spins. Relaxing this order promised next to no gain, so its structure is the one to which the parallel start relaxed. The list leaves out further states, from −0.2 up.", "The electrons with a U may settle in several states, and this is the lowest that a search found in this cell."]}}